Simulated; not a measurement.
{"formula": "Mg1.476Pd0.524Si", "space_group": "Fm-3m", "property": "random alloy", "of": {"alloy": "(Mg1-xPdx)2Si", "x": 0.262}, "method": {"name": "r²SCAN on a special quasirandom cell of 63 atoms, at 0 K and without the entropy of mixing", "program": "The DFT code, and icet 4.0 for the arrangement", "known_error": "We have no test on such alloys, and in our tests on eight alloys of two metals, the mixing energy missed the measured or fitted one by 17 meV per atom on average, and by 48 in Cu–Au."}, "notes": ["The distances are means over each shared site's 4 nearest atoms in the structure that is given, and leave out any bond that the cell has formed since.", "The formation energy is relative to fcc Pd (ferromagnetic in r²SCAN, unlike the real metal; the moments lower that metal by about 10 meV per Pd atom), hcp Mg and diamond Si."], "caution": "Some of these results are doubtful; see the notes after them.", "values": {"mixing_energy_meV_per_atom": 88.5, "interaction_parameter_eV_per_shared_site": 0.687, "formation_energy_eV_per_atom": -0.224, "net_spin_moment_μB_per_atom": 0.0, "density_g_per_cm3": 3.4, "volume_Å3_per_atom": 19.48, "volume_above_vegards_law_percent": -0.3, "mean_lengths_of_the_given_structures_bonds_Å": {"Mg–Si": 2.74, "Pd–Si": 2.59}}, "structure": {"cell": {"a": 6.16}, "sites": [[{"Mg": 0.738, "Pd": 0.262}, "8c", 0.25, 0.25, 0.25], ["Si", "4a", 0, 0, 0]], "relaxed_in": "r²SCAN", "starting_structure": "one between the relaxed Mg2Si and Pd2Si, both begun in the structure of Mg2Si, which is a measured one from the Crystallography Open Database"}, "ground_state": {"method": "r²SCAN", "program": "dft", "energy_above_hull_meV_per_atom": 169}, "notes_on_the_results": {"notes": ["The cell didn't keep the structure that is given, since its atoms moved up to 1.1 Å from their sites, so its values are those of a distorted form.", "The cell has no gap in r²SCAN, so HSE06 wasn't run.", "Among measured and predicted phases the hull is of Mg4Pd4Si3 (C2/c), Mg2Si (Fm-3m) and Si, and lies 80 meV per atom below the end members in this structure, from which the mixing energy is taken.", "The mixing energy takes the end members on the cell's own k-points, and would be 88.1 meV per atom with them on their usual meshes. In our tests on small cells of metals, the k-points left errors of up to 4 meV per atom in the mixing energy.", "Neither end member was found to have moments, and the cell was started with parallel spins on Pd. Another cell, which was started without spin, gave a mixing energy of 88.5 meV per atom, at x = 0.262. No other start was tried, so a lower state may exist.", "The cell ended with next to no moment.", "The structure is the supercell's average, in Mg2Si's symmetry, and the atoms lie up to 1.15 Å from its sites. A learned potential took the relaxation's first steps, and DFT finished it."]}, "run_times": {"this_property": ["r²SCAN single point, 2 runs (3 atoms): 4 s (5×5×5 k-mesh, spin-polarised) and 4 s (9×9×9 k-mesh) on 4 vCPUs (Intel Xeon).", "r²SCAN relaxation (3 atoms, 7×7×7 k-mesh, 4 steps): 5 s on 4 vCPUs (Intel Xeon).", "r²SCAN single point with band energies, 4 runs (3 atoms, 7×7×7 k-mesh): from 2 s (bands at 8 k-points) to 6 s (bands at 17 k-points) on 4 vCPUs (Intel Xeon), summing to 16 s.", "The learned potential PET-MAD, first guess at the structure, which DFT may not use (3 atoms): 12 s on 4 vCPUs (AMD EPYC).", "r²SCAN single point, 7 runs (3 atoms): from 4 s (6×6×6 k-mesh, spin-polarised) to 30 s (1,680 k-points) on 4 vCPUs (AMD EPYC), summing to 82 s.", "r²SCAN single point, 2 runs (63 atoms, 80 k-points): 2.0 to 2.1 min each on 16 vCPUs (AMD EPYC).", "r²SCAN relaxation, 4 runs (3 atoms): from 5 s (7×7×7 k-mesh, 2 steps) to 15 s (17×17×17 k-mesh, 5 steps) on 4 vCPUs (AMD EPYC), summing to 33 s.", "r²SCAN relaxation, 3 runs (63 atoms, 48 k-points): from 3.9 min (6 steps) to 8.7 min (spin-polarised, 7 steps) on 16 vCPUs (AMD EPYC), summing to 21 min.", "r²SCAN single point with band energies (3 atoms, 1,024 k-points, bands at 145 k-points): 6 s on 4 vCPUs (AMD EPYC).", "The learned potential PET-OMat, relaxations of the shaken end members, with the choice of their supercell (63 atoms): 27 s on 4 vCPUs (AMD EPYC).", "icet and the learned potential PET-OMat, search for a special quasirandom structure, and its relaxation to start DFT from (63 atoms): 48 s on 4 vCPUs (AMD EPYC).", "Together these used 7.0 vCPU-hours.", "Its runs, timed or not, include those on its pure end members."]}}